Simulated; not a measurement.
{"formula": "IrCuZn2", "space_group": "I4/mmm", "property": "orbital make-up of the electronic states", "method": {"name": "r²SCAN, with Löwdin's projections of the states", "program": "our DFT code", "known_error": "In our tests on 61 crystals, our DFT code and VASP agreed within 0.05 eV on a centre and 1 point on a share nine times in ten, but another choice of orbitals often changes a share by 10 to 60% of itself, and typically moves a centre by 0.1 eV, or by 0.3 for an early metal's d and 0.7 for a metal's p."}, "notes": ["Our DFT code projects the states on free atoms' orbitals, made orthogonal by Löwdin's method, and our own script averages over energy, so counts and shares are approximate.", "A shell's centre is the mean energy of the middle 80% of its filled states, over all its element's atoms, and its marks are the means around their 10% and 90% points. Its count includes its share of the bonds, so a formally empty shell has one too.", "In our tests against measurement (in arXiv:1505.05245 and arXiv:2007.11150), r²SCAN put the d states of Zn and Cd 1.6 to 3.2 eV too high.", "Energies are from the Fermi level, and states are counted down to −12 eV, or −17 for Zn 3d. A shell may have gaps between its marks, so its centre is a mean and needn't be a level. Weight in a distant band can pull a mark far out, and the centre too.", "Densities of states are of both spins, and are converged to about 5%, except beside narrow peaks and in dips. Those at the Fermi level are averaged over about 0.1 eV, so beside a steep edge they take in its tail.", "These states are calculated without spin–orbit coupling, which would split Ir 5d."], "caution": "Some of these results are doubtful; see the notes after them.", "values": {"filled_shells": {"Ir 5d": {"electrons_per_atom": 8.6, "centre_eV": -2.51, "lower_mark_eV": -5.6, "upper_mark_eV": -0.9}, "Cu 3d": {"electrons_per_atom": 9.8, "centre_eV": -3.23, "lower_mark_eV": -4.4, "upper_mark_eV": -2.0}, "Zn 3d": {"electrons_per_atom": 10.0, "centre_eV": -7.43, "lower_mark_eV": -7.9, "upper_mark_eV": -6.6}}, "states_at_the_fermi_level_per_eV_per_atom": 0.26, "mean_states_per_eV_per_atom_in_ranges_from_the_fermi_level": {"−1.5 to 0 eV": 0.5, "−0.3 to 0 eV": 0.28, "0 to 0.3 eV": 0.26, "0 to 1.5 eV": 0.3}, "shares_at_the_fermi_level_percent": {"Ir 5d": 37, "Cu 3d": 7, "Zn 3d": 2, "the rest": 54}, "states_at_the_fermi_level_per_eV_per_atom_of_its_element": {"Ir 5d": 0.38, "Cu 3d": 0.067, "Zn 3d": 0.011}}, "structure": {"cell": {"a": 3.884, "c": 6.941}, "sites": [["Ir", "2a", 0, 0, 0], ["Cu", "2b", 0, 0, 0.5], ["Zn", "4d", 0, 0.5, 0.25]], "relaxed_in": "r²SCAN", "starting_structure": "a calculated one from the Alexandria database"}, "ground_state": {"method": "r²SCAN", "program": "our DFT code", "energy_above_hull_meV_per_atom": 22, "magnetic_order": "none"}, "notes_on_the_results": {"notes": ["Within 1.5 eV of the Fermi level the density of states, per eV and atom and averaged over about 0.1 eV, is highest (1.27) at the lower end of that range. Within 1.5 eV of the Fermi level it is lowest (0.26) at +0.10 eV.", "The rest of the states lies in shells that aren't named, such as most elements' outer s, or in no orbital, as between the atoms. At the Fermi level it is so large that the named shells are a poor description. Most metals' empty p shells aren't projected on, so their neighbours' counts and shares take in part of that weight.", "The remaining notes are on the crystal's structure and ground state.", "The crystal lies 22 meV per atom above another structure of this formula, one from Alexandria in space group P4/mmm."]}, "run_times": {"this_property": ["Our DFT code, r²SCAN single point with density of states (4 atoms, 11×11×11 k-mesh, 19×19×19 k-mesh for the density of states): 31 s on 4 vCPUs (Intel Xeon)."]}}